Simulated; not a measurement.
{"formula": "LaPdAgSn2", "space_group": "P4/nmm", "property": "relaxed structure and formation energy", "method": {"name": "r²SCAN", "program": "dft", "known_error": "On alloys and other crystals with few anions or none in our tests, it missed measured formation enthalpies by 0.05 eV per atom and volumes by 1.5% on average. Its competing phases and elements may have used any of our builds. Put on one zero, their energies agreed within 0.13 meV per atom in nine of ten, but about one magnetic run in fifty ended in another state."}, "notes": ["A learned potential took the relaxation's first steps, and DFT finished it. No distortion of lower symmetry was looked for, except any that an order of spins or orbitals brings, so the crystal may be unstable against one.", "The values with spin–orbit coupling rest on a further run, with no atom moved. All the others leave it out.", "The hull is built from a list of measured and predicted phases of these elements, in the same method. Most of those were relaxed by a learned potential and then loosely by DFT, which in a few left the potential's cell as it was.", "In our tests the cohesive energies of 22 transition metals missed by 0.4 eV per atom on average, and a compound carries its elements' errors in proportion.", "The states at the Fermi level are averaged over about 0.1 eV.", "A label such as Sn1 counts that element's sites, in the structure's order.", "The formation energy is relative to double hcp La, fcc Pd (ferromagnetic in r²SCAN, unlike the real metal; the moments lower that metal by about 10 meV per Pd atom), fcc Ag and grey Sn.", "Our list of phases has no other structure of this formula, so none was compared.", "r²SCAN puts grey tin, the reference for Sn, about 0.1 eV per atom too far below white tin, the metal (against the real difference in Mehl et al., arXiv:2010.07168). So a metal's formation energy can be about 0.1 eV too high for each Sn atom, as our fit to measured intermetallics also finds, with a wide scatter. That changes its energy above the hull only where elemental Sn is a competing phase."], "structure": {"origin_choice": 2, "cell": {"a": 4.598, "c": 11.144}, "sites": [["La", "2c", 0.25, 0.25, 0.2517], ["Pd", "2c", 0.25, 0.25, 0.6237], ["Ag", "2a", 0.75, 0.25, 0], ["Sn", "2b", 0.75, 0.25, 0.5], ["Sn", "2c", 0.25, 0.25, 0.8577]], "relaxed_in": "r²SCAN", "before_relaxation": {"source": "a calculated one from the Open Quantum Materials Database", "space_group": "P4/nmm", "origin_choice": 2, "cell": {"a": 4.591, "c": 11.157}, "sites": [["La", "2c", 0.25, 0.25, 0.2524], ["Pd", "2c", 0.25, 0.25, 0.6253], ["Ag", "2a", 0.75, 0.25, 0], ["Sn", "2b", 0.75, 0.25, 0.5], ["Sn", "2c", 0.25, 0.25, 0.8584]]}}, "values": {"formation_energy_eV_per_atom": -0.697, "energy_above_hull_meV_per_atom": 0, "cohesive_energy_eV_per_atom": 4.18, "band_gap_eV": 0.0, "states_at_fermi_level_per_eV_per_atom": 0.36, "unenhanced_sommerfeld_coefficient_mJ_per_K2_per_mol_of_atoms": 0.86, "density_g_per_cm3": 8.33, "volume_Å3_per_atom": 23.56, "magnetic_order": "none", "formation_energy_with_spin_orbit_eV_per_atom": -0.696, "band_gap_with_spin_orbit_eV": 0.0, "states_at_fermi_level_with_spin_orbit_per_eV_per_atom": 0.36, "dimensions_of_bonding": 3, "is_polar": false, "nearest_neighbours_Å": {"Pd–Sn": 2.61, "Ag–Sn": 2.79, "La–Sn": 3.47}, "neighbours": {"La": "8 Sn (4 at 3.47 and 4 at 3.60 Å), 4 Pd at 3.54 Å and 4 Ag at 3.63 Å", "Pd": "5 Sn (1 at 2.61 and 4 at 2.68 Å) and 4 La at 3.54 Å", "Ag": "4 Sn at 2.79 Å, 4 Ag at 3.25 Å and 4 La at 3.63 Å", "Sn1": "4 Pd at 2.68 Å, 4 Sn at 3.25 Å and 4 La at 3.60 Å [distorted cuboctahedron]", "Sn2": "1 Pd at 2.61 Å, 4 Ag at 2.79 Å and 4 La at 3.47 Å"}, "lowest_mixture_of_other_formulas": [{"formula": "La2Pd3Sn5", "space_group": "Ibam", "share_of_atoms": 0.4, "formation_energy_eV_per_atom": -0.794, "structure_is_from": "Alexandria"}, {"formula": "La3Pd4Sn6", "space_group": "Pnma", "share_of_atoms": 0.26, "formation_energy_eV_per_atom": -0.867, "structure_is_from": "the Materials Project"}, {"formula": "La3Ag4Sn4", "space_group": "Immm", "share_of_atoms": 0.22, "formation_energy_eV_per_atom": -0.645, "structure_is_from": "the Materials Project"}, {"formula": "Ag", "share_of_atoms": 0.12}], "energy_above_that_mixture_meV_per_atom": -12}, "notes_on_the_results": {"notes": ["The relaxed crystal is itself among the listed phases, one from OQMD.", "No lower state came from starting with parallel or opposed spins."]}, "run_times": {"relaxation_and_ground_state": ["The learned potential PET-MAD, first guess at the structure, which DFT may not use (10 atoms): 13 s on 4 vCPUs (AMD EPYC).", "r²SCAN single point, 9 runs: from 9 s (10 atoms, 36 k-points, spin-polarised) to 41 s (20 atoms, 64 k-points, spin-polarised, light settings) on 4 vCPUs (AMD EPYC), summing to 3.1 min.", "r²SCAN single point, 2 runs (20 atoms, 64 k-points, spin-polarised, light settings): 17 to 21 s each on 16 vCPUs (AMD EPYC).", "r²SCAN relaxation (10 atoms, 192 k-points, 5 steps): 11 s on 16 vCPUs (AMD EPYC).", "r²SCAN single point with band energies (10 atoms, 196 k-points, bands at 93 k-points): 12 s on 16 vCPUs (AMD EPYC).", "r²SCAN single point with density of states (10 atoms, 147 k-points, 1,176-point k-mesh for the density of states): 9 s on 16 vCPUs (AMD EPYC).", "r²SCAN+SOC single point with density of states (10 atoms, 147 k-points, 1,176-point k-mesh for the density of states): 33 s on 16 vCPUs (AMD EPYC).", "Together these used 41 vCPU-minutes."]}}